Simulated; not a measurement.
{"formula": "Sr4CrMoO8", "space_group": "C2/m", "property": "altermagnetism and spin splitting", "method": {"name": "r²SCAN+U (U = 1 eV on Cr and 2.7 eV on Mo)", "program": "dft", "known_error": "Its classing of a given order agreed with a second analysis for all 137 antiferromagnets in our tests, so it is as sure as the calculated order and structure."}, "notes": ["The remaining notes are on the crystal's structure and ground state.", "The gap in r²SCAN+U may be too narrow, but a U on Mo or W can also open a gap in a crystal that is really a metal.", "r²SCAN+U can choose the wrong magnetic order, or give one to a crystal that really has none."], "structure": {"cell": {"a": 5.483, "b": 12.734, "c": 5.48, "beta": 91.37}, "sites": [["Sr", "4g", 0, 0.3512, 0], ["Sr", "4h", 0, 0.1462, 0.5], ["Cr", "2a", 0, 0, 0], ["Mo", "2d", 0, 0.5, 0.5], ["O", "4g", 0, 0.1596, 0], ["O", "4h", 0, 0.3394, 0.5], ["O", "4i", 0.247, 0, 0.7503], ["O", "4i", 0.255, 0, 0.2534]], "relaxed_in": "r²SCAN+U (U = 1 eV on Cr and 2.7 eV on Mo)", "starting_structure": "a guess, made by putting other elements into another crystal's structure, and relaxing or resizing it with learned potentials"}, "values": {"is_altermagnet": false, "largest_spin_moment_within_a_sphere_μB": 2.3}, "ground_state": {"method": "r²SCAN+U", "program": "dft", "energy_above_hull_meV_per_atom": 0, "magnetic_order": "antiferromagnetic"}, "notes_on_the_results": {"notes": ["In the calculated order, spins are parallel out to 3.83 Å, and opposed in all of the Cr–Mo pairs at 3.92 Å and in all of the Cr–Cr pairs at 5.48 Å. The real crystal's pattern can be another.", "It isn't an altermagnet, since a translation takes one spin's atoms to the other's, which makes the two spins' bands the same at every k-point. None of the orders that were searched is one."]}}